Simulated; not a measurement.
{"formula": "Na2Ca3B5O8(SO4)2(OH)2Cl", "space_group": "C2/c", "property": "point defect", "of": {"defect": "O vacancy", "site": ["O", "8f", 0.22, 0.0338, 0.3891]}, "method": {"name": "DD-RSH-CAM supercell at one k-point, with the atoms held where r²SCAN left them after a search in PBEsol, and corrected for its size", "program": "VASP 6.6.1, with our DFT code for the band gap and the permittivities, and pydefect 0.10.1 for the correction", "known_error": "Seven anion vacancies' levels were 0.2 eV from measured ones on average."}, "notes": ["Charges from +2 to 0 were calculated, in a supercell of 198 atoms whose images lie 10.1 Å apart. There, at one mean-value k-point, away from Γ, VASP relaxed ten defect structures with PBEsol, and then, with r²SCAN, the best at each charge that the defect held. A relaxation stops, often at its first step in the second functional, once it is predicted to gain under 4 meV more in the first or 8 meV in the second, and that gain is counted. One that runs out of steps may have up to 50 meV left. The size correction (after Kumagai and Oba) uses a static permittivity of 6.8 to 7.9 by axis. Of three sites it is on the one that is lowest at a charge of +2, by 0.81 and 1.00 eV in PBEsol. Its other charges were started only there, and on another site its levels may differ. Of the nine sites that O has, only three were calculated.", "Only the nearest neighbours are listed, so longer bonds may be left out.", "In our tests on nine oxides of Zn, Cd or main-group metals, DD-RSH-CAM's gap was always wider than the measured one, by 0.7 eV on average. So this gap may be too wide, and levels may lie nearer one edge or both than is given.", "The remaining notes are on the crystal's structure and ground state.", "The gap in r²SCAN is typically 20 to 30% too narrow, by our tests."], "caution": "Some of these results are doubtful; see the notes after them.", "structure": {"cell": {"a": 10.088, "b": 7.825, "c": 18.704, "beta": 92.82}, "sites": [["Na", "8f", 0.157, 0.2775, 0.0764], ["Ca", "4e", 0, 0.3928, 0.25], ["Ca", "8f", 0.0879, 0.2595, 0.5975], ["H", "8f", 0.1523, 0.0551, 0.423], ["B", "4e", 0, 0.8067, 0.25], ["B", "8f", 0.1658, 0.0137, 0.8175], ["B", "8f", 0.2397, 0.2694, 0.7496], ["S", "8f", 0.1376, 0.477, 0.4223], ["Cl", "4a", 0, 0, 0], ["O", "8f", 0.0128, 0.4548, 0.3759], ["O", "8f", 0.0397, 0.1017, 0.8151], ["O", "8f", 0.1105, 0.3114, 0.7297], ["O", "8f", 0.1352, 0.345, 0.9499], ["O", "8f", 0.1383, 0.3542, 0.4809], ["O", "8f", 0.154, 0.1425, 0.2725], ["O", "8f", 0.22, 0.0338, 0.3891], ["O", "8f", 0.2291, 0.3709, 0.2096], ["O", "8f", 0.2471, 0.0446, 0.6223]], "relaxed_in": "r²SCAN", "starting_structure": "a calculated one from the Materials Project"}, "values": {"host_band_gap_eV": 10.04, "stable_charges": [2, 0], "further_charges_may_be_stable": true, "transition_levels": [{"charges": "+2/0", "above_valence_band_eV": 4.58, "below_conduction_band_eV": 5.47}]}, "ground_state": {"method": "r²SCAN", "program": "our DFT code", "energy_above_hull_meV_per_atom": 0, "magnetic_order": "none"}, "notes_on_the_results": {"notes": ["VASP then ran DD-RSH-CAM on three of the defect's structures and on the perfect cell, with the atoms held. Those are the states that were stable in r²SCAN or might become so, and the hybrid hasn't tested any other charge. The valence-band top is the perfect cell's highest level, moved by r²SCAN's step from its k-point to the true top, and the gap of 10.0 eV is DD-RSH-CAM's by our DFT code. DD-RSH-CAM's share of exact exchange falls from 100% at short range to 39% at long range, which is the inverse of the crystal's electronic permittivity, and is half way between at 0.3 Å.", "As the Fermi level rises through the gap, the defect's charge goes from +2 to 0. (+2/0) lies 4.58 eV above the valence-band top and 5.47 eV below the conduction-band bottom. It takes more than one electron at once (negative U), and there the charge +1 lies 1.73 eV higher. No negative state was found to be stable in the gap.", "Counting from the valence-band top, the study from r²SCAN's energies, in HSE06's gap of 7.5 eV, has (+2/0) at 2.77 eV. That puts (+2/0) 4.74 eV below HSE06's conduction-band bottom.", "At a charge of +2, one H atom nearby moves 1.6 Å away from the site, and then has 1 O at 1.06 Å. At a charge of 0, its nearest H (at first 0.97 Å away) moves about 0.65 Å inwards.", "At a charge of +2, DD-RSH-CAM leaves a force of 1.4 eV/Å, net of any in the perfect cell, on an atom, so that state might gain up to some tenths of an eV by relaxing.", "No run was made at a negative charge, since the search stops where PBEsol shows no level of the defect's own for more electrons, so such a state isn't ruled out.", "The study in r²SCAN has these doubts, which the hybrid hasn't tested. With the Fermi level at the conduction-band bottom, Cl on O's site and a distant vacancy of Cl together cost 0.6 eV less, so there this vacancy may turn into such a pair."]}, "run_times": {"this_property": ["Our DFT code, r²SCAN DFPT permittivity and Born charges with their ground state (66 atoms, 16 k-points, further k-points of its own for the field's response): 95 s on 16 vCPUs (Intel Xeon).", "Our DFT code, RPA@r²SCAN dielectric matrix at one q-point with its ground state (66 atoms, 2 k-points, 3,076 empty bands, 100 eV screening cutoff): 4.9 min on 16 vCPUs (Intel Xeon).", "Our DFT code, DD-RSH-CAM single point (66 atoms, 9 k-points): 6.3 min on 16 vCPUs (Intel Xeon).", "Our DFT code, DD-RSH-CAM's screened stand-in single point with band energies (66 atoms, 9 k-points, bands at 1 k-point): 5.8 min on 16 vCPUs (Intel Xeon).", "Our DFT code, r²SCAN single point (66 atoms, 16 k-points): 10 s on 16 vCPUs (AMD EPYC).", "Our DFT code, HSE06 single point with band energies (66 atoms, 9 k-points, bands at 1 k-point): 3.3 min on 16 vCPUs (AMD EPYC).", "Our DFT code, r²SCAN single point with band energies (66 atoms, 30 k-points, bands at 4 k-points): 13 s on 16 vCPUs (AMD EPYC).", "Our DFT code, r²SCAN DFPT Γ-point phonons, permittivity and Born charges with their ground state (66 atoms, 16 k-points, further k-points of its own for the field's response): 4.1 min on 16 vCPUs (AMD EPYC).", "pydefect, finite-size charge corrections, 12 runs: 2 to 5 s each on 4 vCPUs, summing to 40 s.", "Its runs, timed or not, include those on the perfect crystal, and the semilocal search for the defect's structures."]}}